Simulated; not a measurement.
{"formula": "CaAlSiN3", "space_group": "P2_1", "property": "electric field gradients and quadrupole couplings", "method": {"name": "r²SCAN", "program": "dft", "known_error": "In our tests on 74 crystals, 83 quadrupole couplings of various elements lay typically 10% from the measured ones, and within 25% four times in five, though small ones can be far off."}, "notes": ["The gradients are for atoms at rest. Vzz is the tensor's principal value of largest size. A coupling is the size of eQVzz/h, for the isotope's tabulated quadrupole moment Q (Stone, IAEA, INDC(NDS)-0833, 2021). A site's number counts its element's sites in the structure's order.", "The remaining notes are on the crystal's structure and ground state.", "The gap in r²SCAN is typically 20 to 30% too narrow, by our tests."], "caution": "Some of these results are doubtful; see the notes after them.", "values": {"sites": {"Ca": {"Vzz_1e21_V_per_m2": 1.27, "asymmetry": 0.96, "isotope": "43Ca", "quadrupole_coupling_size_MHz": 1.25, "highest_NQR_line_MHz": 0.241}, "Al": {"Vzz_1e21_V_per_m2": -0.98, "asymmetry": 0.97, "isotope": "27Al", "quadrupole_coupling_size_MHz": 3.49, "highest_NQR_line_MHz": 0.928}, "Si": {"Vzz_1e21_V_per_m2": -1.87, "asymmetry": 0.38}, "N1": {"Vzz_1e21_V_per_m2": 1.71, "asymmetry": 0.54, "isotope": "14N", "quadrupole_coupling_size_MHz": 0.845, "highest_NQR_line_MHz": 0.748}, "N2": {"Vzz_1e21_V_per_m2": 1.44, "asymmetry": 0.79, "isotope": "14N", "quadrupole_coupling_size_MHz": 0.712, "highest_NQR_line_MHz": 0.674}, "N3": {"Vzz_1e21_V_per_m2": -2.68, "asymmetry": 0.71, "isotope": "14N", "quadrupole_coupling_size_MHz": 1.32, "highest_NQR_line_MHz": 1.23}}}, "structure": {"cell": {"a": 5.648, "b": 5.043, "c": 5.662, "beta": 119.6}, "sites": [["Ca", "2a", 0.1905, 0, 0.0059], ["Al", "2a", 0.1683, 0.4686, 0.6528], ["Si", "2a", 0.4833, 0.9722, 0.6499], ["N", "2a", 0.1739, 0.1059, 0.5836], ["N", "2a", 0.2604, 0.5061, 0.0166], ["N", "2a", 0.4213, 0.6305, 0.5672]], "relaxed_in": "r²SCAN", "starting_structure": "a guess, made by putting other elements into another crystal's structure, and relaxing or resizing it with learned potentials"}, "ground_state": {"method": "r²SCAN", "program": "dft", "energy_above_hull_meV_per_atom": 0, "magnetic_order": "none"}, "notes_on_the_results": {"notes": ["By Löwdin's projections, Al's p orbital along the axis of Vzz holds 0.50 electrons, and the two across it 0.46 each on average. These counts move charge from anions to cations, so they compare only between sites with like neighbours, and to about 0.03 electron. In our tests an imbalance of under 0.2 electron followed the gradient poorly.", "Where the asymmetry is near 1, Vzz's sign and axis say little."]}, "run_times": {"this_property": ["r²SCAN single point with electric field gradients (12 atoms, 256 k-points): 15 s on 4 vCPUs (AMD EPYC).", "r²SCAN single point (12 atoms, 256 k-points): 23 s on 4 vCPUs (AMD EPYC).", "Together these used 2.5 vCPU-minutes."]}}